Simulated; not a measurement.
{"material": "amorphous Cu₆₆Ni₁₉P₁₅", "nominal_atomic_percent": {"Cu": 66.0, "Ni": 19.0, "P": 15.0}, "how_its_cells_were_made": "The learned potential PET-MAD-S 1.6 cooled 6 melts of about 100 atoms (starting temperature 1400 to 1600 K) at 15 to 51 K/ps, with its pressure corrected to DFT's, to 45% of their starting temperature, and then to 300 K in a few ps. VASP, in r²SCAN at one k-point, without spin, then relaxed each glass's atoms and volume at 0 K. So fast a quench leaves more disorder than a real glass has, and the composition may really crystallise or unmix.", "cell": "Number 1 of 6. One cell's values scatter about the glass's.", "atoms_in_the_cell": {"Cu": 65, "Ni": 19, "P": 15}, "structure": {"method": "A learned potential's quench, relaxed in r²SCAN by VASP.", "cubic_cell_side_angstrom": 10.526, "positions_angstrom": {"Cu": [[0.56, 3.98, 4.67], [8.7, 1.35, 2.85], [2.72, 2.68, 4.91], [6.7, 3.53, 6.04], [1.91, 4.69, 6.59], [9.96, 0.52, 6.74], [0.92, 9.43, 1.1], [1.37, 7.29, 7.13], [1.45, 9.97, 7.5], [8.35, 3.45, 4.15], [6.28, 1.66, 3.56], [4.69, 8.83, 3.93], [3.93, 2.79, 9.89], [10.32, 10.16, 3.16], [9.52, 5.48, 3.53], [1.39, 5.61, 9.0], [8.26, 1.73, 8.3], [4.31, 4.37, 5.9], [10.48, 1.13, 0.97], [10.06, 5.6, 6.53], [1.1, 8.33, 9.39], [9.17, 5.07, 1.13], [3.93, 0.09, 6.66], [5.87, 6.02, 6.77], [3.91, 0.62, 4.15], [6.09, 10.37, 5.36], [1.68, 0.47, 5.27], [3.03, 4.8, 3.76], [7.91, 1.45, 5.54], [7.05, 8.01, 4.83], [3.37, 8.49, 7.97], [10.23, 1.74, 4.65], [0.75, 3.68, 0.15], [5.06, 10.5, 2.07], [7.8, 10.12, 7.23], [1.09, 2.37, 6.69], [2.83, 4.87, 0.63], [10.0, 7.38, 0.64], [7.42, 3.34, 1.89], [9.61, 4.56, 9.09], [1.0, 5.52, 2.24], [5.61, 3.97, 3.82], [6.61, 2.87, 9.91], [2.78, 8.82, 5.48], [2.37, 9.59, 3.12], [0.45, 8.98, 5.41], [0.09, 2.0, 8.9], [8.71, 9.78, 4.94], [2.92, 0.55, 0.95], [5.78, 7.09, 9.16], [8.96, 2.76, 0.13], [5.76, 1.47, 7.72], [9.3, 3.25, 6.55], [3.67, 5.88, 7.9], [1.54, 1.34, 2.96], [3.98, 8.41, 1.46], [3.31, 7.09, 9.96], [7.77, 5.63, 5.25], [0.49, 7.86, 2.98], [3.29, 6.54, 5.66], [8.86, 9.61, 1.12], [7.07, 5.26, 10.41], [5.04, 8.28, 6.25], [7.16, 5.59, 2.74], [7.21, 9.91, 3.05]], "Ni": [[8.59, 7.79, 2.86], [2.89, 7.15, 3.24], [9.67, 10.24, 9.2], [5.76, 9.48, 8.36], [3.52, 2.56, 7.41], [7.31, 0.99, 1.0], [3.27, 0.48, 8.97], [5.38, 0.73, 10.1], [10.19, 3.24, 2.4], [3.75, 2.49, 2.51], [1.05, 6.4, 4.81], [5.13, 4.34, 1.37], [8.03, 6.05, 7.95], [5.44, 4.07, 8.15], [8.18, 8.15, 9.36], [6.34, 9.06, 0.39], [6.16, 7.78, 2.42], [5.31, 6.34, 4.45], [9.23, 8.04, 6.93]], "P": [[1.83, 3.42, 2.2], [7.03, 7.94, 7.31], [7.51, 10.43, 9.62], [4.91, 2.08, 5.61], [4.73, 5.16, 9.88], [5.44, 2.14, 1.27], [9.96, 6.89, 8.73], [7.65, 7.25, 0.87], [1.25, 0.17, 9.75], [4.71, 6.17, 2.46], [9.53, 7.35, 4.82], [1.89, 7.33, 1.18], [1.9, 3.37, 8.66], [4.27, 9.33, 9.95], [7.62, 3.92, 8.11]]}}, "density": {"method": "The volume that VASP's r²SCAN gave after the learned potential's quench.", "known_error": "Against 31 measured amorphous metals it was 3% high on average, and its root-mean-square error in a change was 9%.", "g_per_cm3": 8.13}, "resistivity": {"method": "Calculated by the Kubo–Greenwood formula, in r²SCAN without spin, by our plane-wave PAW DFT code, at 500 eV on a shifted 3×3×3 mesh. The formula's delta function is broadened to a half-width of 0.1 eV at 1/e of its height. The conductivity is averaged over the axes. The structure is VASP's relaxed one, with no thermal motion, so the temperature enters only by the Fermi function. Spin–orbit coupling, localisation beyond the cell, and a real sample's impurities, voids and surfaces are left out.", "known_error": "It narrowly missed our bar on 93 measured amorphous metals with under 40% of Mn, Fe and Co. It was about 10% low on average, and the root-mean-square error of the logarithm was 26% (32% among films), against 53% for one constant. By a split made afterwards, the 71 that are based on transition metals give 21% against 28%, with 83% of clearly different pairs in the right order, where our bar is 85%. All ten that measure over 300 µΩ cm came out at 0.4 to 0.7 of that. Only one of the 93 held nitrogen, and none was a boride or phosphide of an early transition metal.", "cautions": ["Some of these results are doubtful; see the notes after them."], "at_300_k_microohm_cm": 119.0, "at_other_broadenings_microohm_cm": {"0.05 eV": 110.0, "0.2 eV": 127.0, "0.4 eV": 125.0}, "notes_on_the_results": {"cautions": ["In this cell, the program found no broadening at which the conductivity is level at 300 K.", "Among the checked alloys that were calculated at 100 to 200 µΩ cm, one constant did as well as this method (22%), so a small difference from another such alloy may not be real."]}}, "density_of_states": {"method": "Our sums over the same levels, in r²SCAN without spin, by our plane-wave PAW DFT code, each broadened by exp(−x²/s²) with s = 0.15 eV, and counting both spins.", "known_error": "It wasn't checked against measurements. A measured Sommerfeld coefficient is larger than the bare one, by the electrons' coupling to vibrations and spins.", "at_the_fermi_level_per_ev_and_atom": 0.36}, "run_times": ["r²SCAN ground state and Kubo–Greenwood sums in our DFT code (99 atoms): 186 s on 16 vCPUs (AMD EPYC)."]}